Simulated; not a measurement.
{"material": "amorphous SiO₂/largely crystalline HfO₂ with an oxide layer of 75% Na and 25% Li", "family": "dipole layers between amorphous silica and largely crystalline hafnia", "design": {"dopant": "Li", "codopant": "Na", "share": 75}, "added_cations_1e14_per_cm2": {"Li": 1.81, "Na": 5.44}, "method": "Learned potentials made this structure. NEP89 quenched the two films, and PET-MAD relaxed them, and then, with every mass set to 25 u, melted the middle of the stack at 5000 K, held it at 3200 K for 4.5 ps, cooled it to 1400 K in 9 ps and then to 100 K, and relaxed it. r²SCAN at 500 eV (PAW, Γ point, dipole correction) then relaxed it for up to 12 steps, towards 0.12 eV/Å. Atoms tagged 0 stayed where the potentials put them, and those tagged 2 moved as one body. The undoped stacks' and crystalline oxides' values were calculated beforehand in the DFT code, with the same PAW files. A threshold shift is the vacuum step of a blank, which is the same stack with a layer of HfO₂, less this stack's.", "check_against_measurements": "This method missed its check: for six elements, differences between mean shifts were 0.32 V off, where 0.25 was allowed and predicting no change gives 0.44. That supports a large change's direction, and not its size. The other quantities are unchecked. No measured shift was compared for Li. No measured shift was compared for Na.", "limits": "There is no silicon channel, gate metal or fixed charge, and the layer was put at the interface by hand. The potentials have no explicit long-range electrostatics. PET-MAD's energies favour large dipoles more than r²SCAN's do, so it probably exaggerates differences between layers. The slab's free faces can set its gap. The melt's height is fixed by an assumed volume for each oxide, which the added thickness mostly repeats.", "note": "This is one small glass. Its step scatters from glass to glass by 0.6 to 1.2 V, depending on the layer, so only the mean of many is a prediction. A state's shares are as the DFT code divides it among the atoms, and another division would give other shares.", "zero_of_the_shifts": "The blank only adds HfO₂ to HfO₂, which should shift nothing, yet its vacuum step lies 0.26 ± 0.05 V from that of the stack with no layer, for an unknown cause. So the zero of these shifts is unsure by about that much, and those from the blank were mostly more negative than the measured ones.", "threshold_shift_of_all_cells_V": {"mean": -1.454, "standard_error": 0.088, "cells": 125, "mean_from_the_stack_with_no_layer": -1.189}, "r2SCAN": {"vacuum_step_hafnia_less_silica_eV": -0.88, "slab_gap_eV": 3.786, "highest_filled_state_shares": {"Si": 0.02, "O": 0.93, "Hf": 0.0, "Na": 0.04, "Li": 0.0}, "lowest_empty_state_shares": {"Si": 0.0, "O": 0.4, "Hf": 0.59, "Na": 0.0, "Li": 0.01}, "threshold_shift_V": -0.973, "largest_force_left_eV_per_angstrom": 0.085, "dopants": {"Li": {"effective_coordination_number": 3.1, "oxygen_bond_angstrom": 1.907, "share_of_its_oxygens_on_Si": 0.43, "share_of_its_oxygens_on_Hf": 0.57}, "Na": {"effective_coordination_number": 4.2, "oxygen_bond_angstrom": 2.378, "share_of_its_oxygens_on_Si": 0.44, "share_of_its_oxygens_on_Hf": 0.61}}, "Si_O_Si_bridges": 44, "oxygens_on_one_Si": 8, "O_O_bonds": 0}, "structure_from_the_learned_potentials": {"cell_angstrom": [10.5, 10.5, 28.0], "elements": "Si Si Si O O O O O Si O O O O O O O O O Si O Si O O O Si O O O O O Si O Si O O Si Si O Si Si Si O O O Si O O O Si O O Si O Si Si O O O O O O O O Si O O O Si Si O Si Si Hf O O Hf Hf O Hf O O O O O O Hf O Hf O Hf Hf O O Hf Hf O O O O Hf O O Hf O O O O Hf Hf Hf O Hf O O O O O Hf O O O O O Hf O Hf Hf O Hf O O O Hf O Hf O O O O O Hf O O O O Na O Na Na Li O Na O Na Na Li", "tags": "101000110010010110110100101010110101100011110110011011010001100101011000122122212221121222221212122211121121112211112121112121221111222221211121111111111111", "positions_angstrom": [[4.704, 8.312, 11.312], [5.356, 6.507, 5.914], [5.525, 1.613, 9.254], [4.18, 5.397, 5.753], [1.628, 4.806, 5.682], [1.114, 8.47, 7.848], [4.74, 2.457, 10.403], [4.886, 4.068, 12.47], [8.049, 5.33, 6.126], [6.78, 2.412, 8.579], [2.593, 0.998, 15.061], [6.089, 2.103, 6.062], [2.906, 4.525, 7.977], [3.788, 1.595, 12.804], [0.042, 10.028, 6.05], [0.528, 5.067, 14.276], [4.704, 6.888, 12.142], [6.75, 5.894, 5.321], [2.828, 5.599, 9.185], [5.64, 9.369, 12.102], [1.043, 8.726, 6.256], [5.414, 7.998, 9.877], [2.514, 9.02, 5.697], [9.442, 9.755, 8.382], [0.672, 1.679, 9.562], [4.476, 9.098, 7.6], [3.257, 8.993, 10.982], [7.927, 3.803, 6.634], [1.799, 10.48, 12.574], [8.487, 1.21, 6.831], [0.328, 4.538, 10.333], [2.011, 0.773, 10.017], [0.017, 8.71, 9.006], [10.464, 4.36, 11.873], [3.513, 2.834, 6.04], [3.03, 0.393, 13.628], [9.691, 4.594, 13.339], [0.571, 7.324, 5.596], [4.574, 1.642, 6.414], [4.758, 7.742, 8.434], [4.896, 2.476, 12.022], [9.937, 1.363, 10.485], [6.204, 0.354, 10.052], [6.294, 1.644, 12.312], [0.358, 5.767, 6.035], [1.072, 3.245, 9.718], [0.64, 9.162, 10.466], [5.62, 6.753, 7.497], [9.351, 6.058, 8.56], [1.4, 5.725, 9.962], [9.343, 4.864, 9.656], [4.083, 9.208, 6.02], [3.892, 5.17, 10.336], [1.858, 6.001, 14.003], [9.804, 0.37, 7.254], [9.61, 7.426, 9.366], [4.896, 7.964, 5.295], [0.142, 5.61, 7.655], [4.504, 1.344, 8.018], [8.055, 10.234, 12.139], [2.598, 5.449, 12.651], [0.369, 1.413, 7.958], [4.37, 0.25, 5.596], [4.028, 5.392, 11.924], [9.456, 5.36, 5.299], [1.435, 7.574, 13.931], [3.315, 7.041, 8.601], [1.972, 9.993, 11.01], [6.612, 0.116, 11.639], [8.207, 6.273, 7.446], [3.06, 4.377, 6.354], [7.349, 2.369, 7.043], [4.908, 8.192, 18.602], [9.859, 5.248, 22.649], [6.362, 8.055, 22.704], [7.981, 8.0, 16.514], [1.112, 9.206, 22.273], [9.861, 10.498, 22.65], [8.109, 3.955, 22.278], [6.595, 7.827, 15.077], [1.111, 7.736, 20.883], [1.109, 5.211, 20.691], [2.859, 5.248, 22.644], [1.004, 2.07, 17.013], [10.411, 0.072, 15.317], [2.861, 1.372, 21.174], [1.572, 4.713, 17.754], [8.113, 9.205, 22.278], [6.357, 2.805, 22.705], [6.36, 1.369, 21.18], [1.11, 3.956, 22.272], [8.108, 2.484, 20.891], [6.664, 3.882, 18.491], [2.861, 6.622, 21.174], [8.029, 5.185, 18.615], [4.619, 10.461, 20.692], [2.862, 7.364, 18.953], [2.861, 8.058, 22.7], [4.616, 5.212, 20.693], [4.611, 3.956, 22.275], [4.509, 7.442, 16.841], [4.677, 2.028, 17.009], [0.825, 8.184, 18.613], [8.111, 7.735, 20.888], [6.687, 9.156, 17.812], [9.581, 4.051, 18.369], [8.11, 5.208, 20.694], [2.948, 5.976, 17.166], [0.624, 8.716, 15.358], [2.836, 0.979, 17.124], [4.613, 7.736, 20.886], [9.858, 1.37, 21.177], [2.846, 2.026, 18.962], [10.075, 1.465, 19.1], [1.468, 9.934, 17.541], [6.335, 6.852, 19.084], [8.11, 10.459, 20.695], [6.283, 0.684, 17.262], [6.36, 5.246, 22.652], [9.348, 8.05, 15.103], [9.255, 3.127, 13.828], [4.265, 4.74, 17.79], [1.109, 10.461, 20.69], [9.992, 0.594, 17.279], [9.864, 8.057, 22.701], [5.004, 8.969, 15.43], [4.614, 9.206, 22.275], [1.108, 2.485, 20.883], [0.819, 3.183, 18.727], [4.298, 9.937, 17.314], [6.124, 1.402, 19.115], [8.155, 1.132, 16.798], [6.362, 6.619, 21.178], [4.611, 2.486, 20.885], [9.86, 6.62, 21.176], [6.361, 10.496, 22.653], [2.862, 10.498, 22.643], [8.551, 5.687, 13.312], [2.858, 2.808, 22.698], [9.506, 9.111, 17.768], [4.86, 3.14, 18.711], [6.1, 0.054, 15.323], [9.861, 2.807, 22.702], [1.143, 7.364, 16.831], [2.899, 5.744, 15.199], [8.068, 7.883, 13.107], [9.891, 6.862, 19.105], [0.695, 2.309, 14.67], [8.196, 1.081, 14.375], [9.587, 10.317, 11.24], [3.741, 9.481, 13.994], [6.907, 5.366, 14.788], [8.099, 6.101, 16.82], [10.299, 5.359, 16.455], [8.549, 2.629, 11.61], [8.143, 9.126, 19.298]]}, "structure_after_r2SCAN": {"cell_angstrom": [10.5, 10.5, 28.0], "elements": "Si Si Si O O O O O Si O O O O O O O O O Si O Si O O O Si O O O O O Si O Si O O Si Si O Si Si Si O O O Si O O O Si O O Si O Si Si O O O O O O O O Si O O O Si Si O Si Si Hf O O Hf Hf O Hf O O O O O O Hf O Hf O Hf Hf O O Hf Hf O O O O Hf O O Hf O O O O Hf Hf Hf O Hf O O O O O Hf O O O O O Hf O Hf Hf O Hf O O O Hf O Hf O O O O O Hf O O O O Na O Na Na Li O Na O Na Na Li", "tags": "101000110010010110110100101010110101100011110110011011010001100101011000122122212221121222221212122211121121112211112121112121221111222221211121111111111111", "positions_angstrom": [[4.67, 8.338, 11.307], [5.356, 6.507, 5.914], [5.511, 1.639, 9.248], [4.18, 5.397, 5.753], [1.628, 4.806, 5.682], [1.114, 8.47, 7.848], [4.755, 2.541, 10.364], [4.809, 4.105, 12.478], [8.049, 5.33, 6.126], [6.78, 2.412, 8.579], [2.495, 1.172, 14.915], [6.089, 2.103, 6.062], [2.906, 4.525, 7.977], [3.732, 1.603, 12.66], [0.042, 10.028, 6.05], [0.424, 5.193, 14.183], [4.648, 6.922, 12.148], [6.75, 5.894, 5.321], [2.825, 5.603, 9.177], [5.581, 9.408, 12.118], [1.043, 8.726, 6.256], [5.402, 8.008, 9.884], [2.514, 9.02, 5.697], [9.442, 9.755, 8.382], [0.68, 1.693, 9.55], [4.476, 9.098, 7.6], [3.23, 9.022, 10.968], [7.927, 3.803, 6.634], [1.695, 10.544, 12.509], [8.487, 1.21, 6.831], [0.332, 4.541, 10.307], [2.013, 0.769, 9.963], [0.017, 8.71, 9.006], [10.446, 4.364, 11.836], [3.513, 2.834, 6.04], [2.93, 0.482, 13.535], [9.606, 4.696, 13.244], [0.571, 7.324, 5.596], [4.574, 1.642, 6.414], [4.758, 7.742, 8.434], [4.863, 2.53, 11.984], [9.95, 1.394, 10.483], [6.137, 0.367, 10.056], [6.256, 1.693, 12.292], [0.358, 5.767, 6.035], [1.089, 3.255, 9.7], [0.618, 9.169, 10.458], [5.62, 6.753, 7.497], [9.351, 6.058, 8.56], [1.39, 5.737, 9.937], [9.339, 4.848, 9.632], [4.083, 9.208, 6.02], [3.895, 5.192, 10.322], [1.746, 6.124, 13.865], [9.804, 0.37, 7.254], [9.609, 7.426, 9.361], [4.896, 7.964, 5.295], [0.142, 5.61, 7.655], [4.504, 1.344, 8.018], [8.007, 10.278, 12.096], [2.501, 5.502, 12.548], [0.369, 1.413, 7.958], [4.37, 0.25, 5.596], [3.969, 5.43, 11.91], [9.456, 5.36, 5.299], [1.302, 7.683, 13.725], [3.315, 7.041, 8.601], [1.942, 10.011, 10.977], [6.55, 0.156, 11.64], [8.207, 6.273, 7.446], [3.06, 4.377, 6.354], [7.349, 2.369, 7.043], [4.789, 8.397, 18.434], [9.733, 5.452, 22.454], [6.236, 8.259, 22.51], [7.924, 8.17, 16.385], [0.986, 9.41, 22.079], [9.735, 10.702, 22.455], [7.983, 4.159, 22.083], [6.563, 8.033, 14.932], [0.985, 7.94, 20.688], [0.983, 5.416, 20.496], [2.733, 5.452, 22.45], [0.903, 2.248, 16.829], [10.317, 0.234, 15.124], [2.735, 1.576, 20.98], [1.459, 4.893, 17.576], [7.986, 9.409, 22.083], [6.231, 3.009, 22.51], [6.234, 1.573, 20.985], [0.984, 4.16, 22.078], [7.982, 2.688, 20.697], [6.53, 4.072, 18.296], [2.735, 6.826, 20.98], [7.908, 5.353, 18.428], [4.493, 10.665, 20.497], [2.746, 7.542, 18.78], [2.735, 8.262, 22.505], [4.49, 5.416, 20.498], [4.485, 4.16, 22.08], [4.413, 7.614, 16.689], [4.552, 2.216, 16.832], [0.703, 8.378, 18.433], [7.985, 7.939, 20.694], [6.573, 9.35, 17.598], [9.468, 4.238, 18.19], [7.984, 5.413, 20.5], [2.837, 6.16, 17.012], [0.587, 8.894, 15.164], [2.73, 1.156, 16.965], [4.487, 7.94, 20.692], [9.732, 1.574, 20.983], [2.724, 2.201, 18.794], [9.955, 1.654, 18.902], [1.362, 10.096, 17.326], [6.241, 7.067, 18.893], [7.984, 10.664, 20.5], [6.171, 0.882, 17.074], [6.234, 5.45, 22.457], [9.305, 8.212, 14.994], [9.121, 3.254, 13.751], [4.139, 4.915, 17.619], [0.983, 10.665, 20.496], [9.888, 0.778, 17.085], [9.738, 8.261, 22.506], [4.942, 9.122, 15.301], [4.488, 9.41, 22.081], [0.982, 2.689, 20.689], [0.702, 3.363, 18.54], [4.195, 10.118, 17.168], [6.01, 1.597, 18.926], [8.047, 1.284, 16.603], [6.236, 6.823, 20.984], [4.485, 2.69, 20.691], [9.734, 6.825, 20.982], [6.235, 10.7, 22.459], [2.736, 10.702, 22.449], [8.483, 5.798, 13.119], [2.732, 3.012, 22.504], [9.399, 9.319, 17.637], [4.733, 3.32, 18.532], [5.922, 0.272, 15.137], [9.735, 3.011, 22.508], [1.047, 7.553, 16.654], [2.809, 5.934, 15.049], [8.072, 7.993, 13.011], [9.759, 7.057, 18.9], [0.595, 2.428, 14.493], [8.098, 1.195, 14.238], [9.55, 10.347, 11.212], [3.565, 9.548, 13.944], [6.836, 5.581, 14.643], [7.993, 6.264, 16.634], [10.189, 5.56, 16.327], [8.512, 2.7, 11.505], [8.002, 9.344, 19.117]]}, "run_times": ["melt and quench of 2 cells with the learned potential PET-MAD, 64 runs (156 atoms): 2,071 to 7,393 s each on 4 vCPUs (AMD EPYC, Intel Xeon).", "r²SCAN relaxation, 126 runs (156 atoms): 105 to 1,042 s each on 16 vCPUs (AMD EPYC, Intel Xeon).", "HSE06 single point, 4 runs (156 atoms): 309 to 415 s each on 16 vCPUs (AMD EPYC)."]}